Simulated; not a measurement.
{"formula": "RbFeNbTe3", "space_group": "P2_1/m", "property": "relaxed structure and formation energy", "method": {"name": "r²SCAN+rVV10", "program": "dft"}, "notes": ["A learned potential took the relaxation's first steps, and DFT finished it. No distortion of lower symmetry was looked for, except any that an order of spins or orbitals brings, so the crystal may be unstable against one.", "The values with spin–orbit coupling rest on a further run, with no atom moved and the spins started along c. All the others leave it out.", "The hull is built from a list of measured and predicted phases of these elements, in the same method. Most of those were relaxed by a learned potential and then loosely by DFT, which in a few left the potential's cell as it was.", "In our tests the cohesive energies of 22 transition metals missed by 0.4 eV per atom on average, and a compound carries its elements' errors in proportion.", "A label such as Te1 counts that element's sites, in the structure's order.", "Our list of phases has no other structure of this formula, so none was compared.", "r²SCAN+rVV10 can give a metal moments that are too large, or that the real one lacks, and can choose the wrong order.", "r²SCAN puts the magnetic metals Cr, Fe and Co too low in energy beside many of their compounds, so this crystal's energy above the hull may be too high."], "caution": "Some of these results are doubtful; see the notes after them.", "structure": {"cell": {"a": 9.386, "b": 3.921, "c": 10.38, "beta": 114.39}, "sites": [["Rb", "2e", -0.0013, 0.25, 0.2307], ["Fe", "2e", 0.4817, 0.25, 0.9005], ["Nb", "2e", 0.5291, 0.25, 0.3137], ["Te", "2e", 0.2451, 0.25, 0.6508], ["Te", "2e", 0.303, 0.25, 0.0424], ["Te", "2e", 0.6578, 0.25, 0.6229]], "relaxed_in": "r²SCAN+rVV10", "before_relaxation": {"source": "a calculated one from the Open Quantum Materials Database", "space_group": "P2_1/m", "cell": {"a": 9.64, "b": 3.804, "c": 10.451, "beta": 113.91}, "sites": [["Rb", "2e", 0.0016, 0.25, 0.2261], ["Fe", "2e", 0.4813, 0.25, 0.9017], ["Nb", "2e", 0.5302, 0.25, 0.3127], ["Te", "2e", 0.2485, 0.25, 0.6591], ["Te", "2e", 0.3107, 0.25, 0.0444], ["Te", "2e", 0.6564, 0.25, 0.6186]]}}, "values": {"formation_energy_eV_per_atom": -0.621, "energy_above_hull_meV_per_atom": 26, "cohesive_energy_eV_per_atom": 3.96, "band_gap_eV": 0.0, "states_at_fermi_level_per_eV_per_atom": 0.06, "unenhanced_sommerfeld_coefficient_mJ_per_K2_per_mol_of_atoms": 0.13, "density_g_per_cm3": 5.89, "volume_Å3_per_atom": 29.0, "magnetic_order": "ferrimagnetic", "kind_of_order_is_decided_in_this_method": false, "net_moment_μB_per_formula_unit": 2.0, "formation_energy_with_spin_orbit_eV_per_atom": -0.615, "band_gap_with_spin_orbit_eV": 0.0, "states_at_fermi_level_with_spin_orbit_per_eV_per_atom": 0.07, "dimensions_of_bonding": 3, "is_polar": false, "nearest_neighbours_Å": {"Fe–Te": 2.63, "Nb–Te": 2.74, "Rb–Te": 3.54}, "neighbours": {"Rb": "8 Te at 3.54 to 4.07 Å and 2 Rb at 3.92 Å", "Fe": "4 Te (1 at 2.63, 1 at 2.65 and 2 at 2.70 Å), 2 Fe at 2.76 Å and 2 Nb at 2.93 Å [FeTe₄ tetrahedron, angles 93 to 118°]", "Nb": "6 Te at 2.74 to 2.93 Å and 2 Fe at 2.93 Å [NbTe₆ octahedron, angles 76 to 111°]", "Te1": "1 Fe at 2.63 Å, 2 Nb at 2.80 Å and 3 Rb (2 at 3.59 and 1 at 4.00 Å)", "Te2": "3 Fe (1 at 2.65 and 2 at 2.70 Å), 1 Nb at 2.74 Å and 3 Rb (2 at 3.64 and 1 at 4.07 Å)", "Te3": "3 Nb (2 at 2.88 and 1 at 2.93 Å) and 2 Rb at 3.54 Å"}, "shortest_distances_of_other_pairs_Å": {"Nb–Nb": 3.92}, "lowest_mixture_of_other_formulas": [{"formula": "RbNb2Te4", "space_group": "Pbcm", "share_of_atoms": 0.53, "formation_energy_eV_per_atom": -0.75, "structure_is_by_analogy": true}, {"formula": "RbFe2Te3", "space_group": "Cmcm", "share_of_atoms": 0.273, "formation_energy_eV_per_atom": -0.474, "structure_is_from": "the Materials Project"}, {"formula": "Rb3NbTe4", "space_group": "Pnma", "share_of_atoms": 0.121, "formation_energy_eV_per_atom": -0.991, "structure_is_by_analogy": true}, {"formula": "Fe", "share_of_atoms": 0.076}], "energy_above_that_mixture_meV_per_atom": 26}, "notes_on_the_results": {"notes": ["The states at the Fermi level are averaged over about 0.1 eV. Its bands overlap so little that this average may be what gives it most of them, so they and the Sommerfeld coefficient are only rough.", "Through its 4 Te, Fe shares edges with 2 Fe and 2 Nb, and corners with 2 Fe (Fe–Te–Fe 93°) and 1 Nb. Through its 6 Te, Nb shares edges with 2 Fe and 4 Nb, and a corner with 1 Fe. That count leaves out Rb.", "The formation energy is relative to bcc Rb, ferromagnetic bcc Fe, bcc Nb and trigonal Te.", "The magnetic order is undecided, since the lowest states are too close to rank with confidence.", "It has no gap, as the valence and conduction bands overlap, by at least 0.10 eV.", "With spin–orbit coupling it has no gap, as the valence and conduction bands, of both spins together, overlap by at least 0.04 eV. Without it there is none, as they overlap by at least 0.10 eV. The two overlaps come from different k-points, so a change in them needn't all be the coupling's.", "Its bands, in r²SCAN+rVV10, touch or overlap only slightly, and that functional can close a real gap."], "on_the_method": {"known_error": "On compounds with a large volume per atom in our tests, it missed measured formation enthalpies by 0.06 eV per atom and volumes by 1.7% on average. Its competing phases and elements may have used any of our builds. Put on one zero, their energies agreed within 0.13 meV per atom in nine of ten, but about one magnetic run in fifty ended in another state."}}, "run_times": {"relaxation_and_ground_state": ["The learned potential PET-OMat, first guess at the structure, which DFT may not use (12 atoms): 12 s on 4 vCPUs (AMD EPYC).", "r²SCAN+rVV10 single point (12 atoms, 24 k-points, spin-polarised): 92 s on 4 vCPUs (Intel Xeon).", "r²SCAN+rVV10 single point (12 atoms, 100 k-points, spin-polarised, light settings): 34 s on 16 vCPUs (Intel Xeon).", "r²SCAN+rVV10 relaxation (12 atoms, 120 k-points, spin-polarised, 6 steps): 2.4 min on 16 vCPUs (Intel Xeon).", "r²SCAN+rVV10 single point, 18 runs: from 9 s (12 atoms, 100 k-points, light settings) to 85 s (48 atoms, 32 k-points, spin-polarised, light settings) on 16 vCPUs, summing to 8.8 min.", "r²SCAN+rVV10 single point with band energies, 5 runs (12 atoms, 280 k-points, spin-polarised): from 41 s (bands at 10 k-points) to 64 s (bands at 43 k-points) on 16 vCPUs (Intel Xeon), summing to 4.6 min.", "r²SCAN+rVV10 single point with density of states (12 atoms, 70 k-points, 560-point k-mesh for the density of states, spin-polarised): 1.8 min on 16 vCPUs (Intel Xeon).", "r²SCAN+rVV10+SOC single point with density of states (12 atoms, 70 k-points, 560-point k-mesh for the density of states): 15 min on 16 vCPUs (Intel Xeon).", "r²SCAN+rVV10+SOC single point with band energies (12 atoms, 70 k-points, bands at 22 k-points): 56 s on 16 vCPUs (Intel Xeon).", "Together these used 9.2 vCPU-hours."]}}